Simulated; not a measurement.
{"formula": "Mg(VO)4(PO4)4", "space_group": "P1", "property": "magnetic ground state among collinear orders", "method": {"name": "r²SCAN+U (U = 1 eV on V)", "program": "dft", "known_error": "On oxides and halides with a U in our tests, it told rightly whether a magnet has a net moment or is an antiferromagnet in 158 of 184, missed measured ordered moments by 0.3 μB on average, and gave an order to 10 of 11 that really have none. Its competing phases and elements may have used any of our builds. Put on one zero, their energies agreed within 0.13 meV per atom in nine of ten, but about one magnetic run in fifty ended in another state."}, "notes": ["The moments are spins alone, and a site's is that within a sphere whose radius is about 0.4 of its atom's shortest bond.", "A label such as V1 counts that element's sites, in the structure's order.", "A U can give moments to a compound with one d electron that really has none, as it does the metal SrVO₃, and VO₂, whose ions really pair."], "caution": "Some of these results are doubtful; see the notes after them.", "values": {"magnetic_order": "ferromagnetic", "kind_of_order_is_decided_in_this_method": false, "net_moment_μB_per_formula_unit": 2.0, "magnetisation_T": 0.07, "site_moments_μB": {"V1": 0.73, "V3": 0.72, "O10": -0.09, "O14": -0.11}, "list_of_orders": [{"order": "parallel spins", "energy_meV_per_magnetic_atom": 0}, {"order": "spins opposed in none of the V1–V3 pairs at 3.59 Å, none of the V1–V1 pairs at 5.12 Å, none of the V1–V3 pairs at 5.56 Å and all at 7.11 Å", "energy_meV_per_magnetic_atom": 0.0}, {"order": "spins opposed in none of the V1–V3 pairs at 3.59 Å, none of the V1–V1 pairs at 5.12 Å, all of the V1–V3 pairs at 5.56 Å and none at 7.11 Å", "energy_meV_per_magnetic_atom": 0.3}, {"order": "spins opposed in all of the V1–V3 pairs at 3.59 Å, all of the V1–V1 pairs at 5.12 Å, none of the V1–V3 pairs at 5.56 Å and all at 7.11 Å", "energy_meV_per_magnetic_atom": 0.6}]}, "structure": {"cell": {"a": 5.125, "b": 7.371, "c": 10.141, "alpha": 69.65, "beta": 88.53, "gamma": 69.73}, "sites": [["Mg", "1a", -0.0025, -0.0034, -0.0019], ["V", "1a", 0.3752, 0.2984, 0.9698], ["V", "1a", 0.378, 0.7869, 0.7199], ["V", "1a", 0.4852, 0.8059, 0.2448], ["V", "1a", 0.9652, 0.3022, 0.455], ["P", "1a", 0.1045, 0.5844, 0.1628], ["P", "1a", 0.7263, 0.0864, 0.7391], ["P", "1a", 0.8084, 0.0904, 0.2551], ["P", "1a", 0.9942, 0.5615, 0.6639], ["O", "1a", 0.0331, 0.9398, 0.8], ["O", "1a", 0.0683, 0.4264, 0.5758], ["O", "1a", 0.0644, 0.4346, 0.8206], ["O", "1a", 0.1033, 0.9324, 0.2837], ["O", "1a", 0.1388, 0.4541, 0.0715], ["O", "1a", 0.1511, 0.4435, 0.3191], ["O", "1a", 0.1486, 0.7189, 0.6234], ["O", "1a", 0.2084, 0.0813, 0.5246], ["O", "1a", 0.3093, 0.7024, 0.1235], ["O", "1a", 0.3171, 0.0789, 0.0359], ["O", "1a", 0.4572, 0.5903, 0.8633], ["O", "1a", 0.5356, 0.9603, 0.7608], ["O", "1a", 0.5913, 0.9938, 0.3107], ["O", "1a", 0.6215, 0.5932, 0.3777], ["O", "1a", 0.6558, 0.2055, 0.842], ["O", "1a", 0.6782, 0.6971, 0.6289], ["O", "1a", 0.7042, 0.2276, 0.5866], ["O", "1a", 0.736, 0.1995, 0.0906], ["O", "1a", 0.7898, 0.2565, 0.3188], ["O", "1a", 0.8159, 0.7644, 0.1255]], "relaxed_in": "r²SCAN+U (U = 1 eV on V)", "starting_structure": "a calculated one from the Materials Project"}, "ground_state": {"method": "r²SCAN+U", "program": "dft", "energy_above_hull_meV_per_atom": 40}, "notes_on_the_results": {"notes": ["By their coarse meshes of k-points, the list's energies can be several meV off.", "The lowest orders that were compared lie within 1 meV per magnetic atom of each other, so in this method the crystal would order only below about 10 K, if at all, unless other pairs of spins couple more strongly.", "The magnetic order is undecided, since the lowest states are too close to rank with confidence. One of them has opposed spins and no net moment, and the values are for another.", "This is the lowest state found from 17 collinear starts. The list's distances and energies, per magnetic atom, are from rougher runs with fewer k-points, on the structure relaxed from parallel spins. With the full k-points, and relaxed only where that promised a gain, the best other state lies within 0.1 meV per magnetic atom of it. In the rougher runs, an opposed order at +0.4 meV per magnetic atom has a gap in r²SCAN+U that is 0.15 eV wider than parallel spins'. The list leaves out further states, from +0.3 up. The atoms that count as magnetic here are half of the V.", "The electrons with a U may settle in several states, and this is the lowest that a search found in this cell."]}}